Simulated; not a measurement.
{"material": "amorphous In₆₈Ge₁₉Zn₁₃ oxide", "nominal_atomic_percent": {"Ge": 7.51, "In": 26.88, "O": 60.47, "Zn": 5.14}, "how_its_cells_were_made": "The learned potential PET-MAD-S 1.6 cooled 6 melts of about 98 atoms (starting temperature 3000 to 3500 K) at 67 to 77 K/ps, with its pressure corrected to DFT's, to 45% of their starting temperature, and then to 300 K in a few ps. VASP, in r²SCAN+rVV10 without spin, then relaxed each glass's atoms and volume at 0 K. Springs kept the hot anions from pairing. So fast a quench leaves more disorder than a real glass has, and the composition may really crystallise or unmix.", "cell": "Number 3 of 6. One cell's values scatter about the glass's.", "atoms_in_the_cell": {"Ge": 7, "In": 26, "O": 58, "Zn": 5}, "structure": {"method": "A learned potential's quench, last relaxed in r²SCAN+rVV10 by our DFT code.", "cubic_cell_side_angstrom": 10.705, "positions_angstrom": {"Ge": [[7.11, 6.9, 7.02], [8.38, 9.67, 5.41], [5.59, 10.65, 7.16], [1.85, 1.76, 4.62], [2.55, 7.23, 1.33], [2.77, 4.39, 10.54], [5.73, 6.42, 2.19]], "In": [[8.02, 9.63, 8.96], [10.14, 9.32, 0.85], [8.71, 1.99, 6.54], [5.39, 0.91, 4.13], [3.84, 5.9, 7.51], [1.29, 3.71, 7.47], [4.92, 8.64, 9.52], [1.22, 1.64, 1.21], [7.37, 3.62, 3.14], [3.61, 4.0, 2.99], [8.63, 4.45, 8.46], [0.87, 9.31, 4.05], [5.51, 3.45, 6.49], [5.04, 8.11, 4.84], [8.73, 6.76, 3.58], [10.39, 7.37, 6.49], [7.97, 7.08, 10.6], [2.62, 9.07, 7.19], [8.68, 1.74, 10.65], [9.34, 1.12, 3.45], [0.54, 7.04, 9.43], [10.68, 4.15, 4.05], [7.08, 9.62, 1.86], [5.82, 3.96, 10.62], [0.23, 0.23, 8.37], [3.42, 1.72, 8.62]], "O": [[4.71, 9.17, 6.74], [6.76, 7.66, 8.57], [6.52, 8.63, 0.12], [8.68, 6.15, 7.23], [6.1, 10.4, 8.8], [8.39, 10.47, 0.38], [4.67, 1.39, 6.87], [0.7, 2.12, 3.23], [1.98, 3.35, 9.41], [7.82, 3.62, 10.26], [0.58, 0.14, 10.45], [1.87, 4.96, 3.5], [5.75, 8.07, 2.78], [8.75, 8.95, 7.03], [0.71, 8.88, 8.03], [3.38, 7.56, 8.56], [9.56, 0.38, 5.5], [7.26, 3.11, 7.49], [8.96, 0.82, 8.56], [10.68, 10.4, 2.53], [2.89, 0.41, 1.3], [9.22, 4.87, 2.56], [6.94, 0.15, 6.05], [3.34, 10.24, 8.95], [3.74, 8.42, 0.71], [5.54, 0.33, 2.09], [8.93, 2.94, 4.59], [5.43, 3.45, 1.97], [3.46, 2.13, 3.99], [4.87, 2.2, 10.0], [10.42, 2.77, 0.4], [8.12, 2.01, 2.03], [7.04, 7.79, 5.47], [5.92, 5.57, 7.07], [1.2, 8.19, 0.39], [7.71, 10.27, 3.77], [1.2, 3.12, 5.5], [2.79, 3.25, 1.18], [3.99, 6.02, 2.08], [9.47, 8.32, 9.77], [9.6, 8.52, 4.62], [6.73, 5.67, 3.47], [10.2, 6.0, 4.87], [6.08, 2.78, 4.62], [1.55, 8.06, 5.6], [9.55, 5.7, 10.02], [1.65, 1.45, 7.61], [4.22, 5.07, 9.84], [2.11, 7.88, 2.92], [10.01, 3.23, 7.64], [3.89, 6.52, 5.43], [1.02, 5.92, 7.72], [1.75, 0.12, 5.15], [6.51, 5.86, 0.72], [3.57, 3.88, 7.17], [1.85, 5.83, 0.36], [4.24, 9.89, 4.18], [8.68, 7.92, 1.82]], "Zn": [[4.51, 1.59, 1.06], [2.32, 9.85, 10.55], [3.97, 9.71, 2.27], [2.19, 6.54, 4.49], [9.65, 4.45, 0.78]]}}, "density": {"method": "The volume that VASP's r²SCAN+rVV10 gave after the learned potential's quench.", "known_error": "It was 4% from the measured density (root mean square) in 45 oxide glasses and dense films.", "g_per_cm3": 6.43}, "thermal_conductivity": {"method": "Calculated by the harmonic theory of Allen and Feldman, in r²SCAN+rVV10 without spin, by our plane-wave PAW DFT code. That relaxed the cell's atoms again at its volume, to 0.003 eV/Å, and found its force constants by perturbation theory, at 500 eV and Γ. They were interpolated to 4×4×4 wavevectors, with the long-ranged forces of the Born charges. A mode's diffusivity sums its couplings to the others by the heat flux, and we gave that sum's delta function a Gaussian's standard deviation of 1 meV, which is four spacings of the lower half of the modes. The modes have Bose–Einstein statistics, and the structure is frozen at every temperature. Anharmonicity, the long free paths of sound waves, any electrons' heat and a film's interfaces are left out.", "known_error": "It usually reads low, and it failed its check on films. For about 55 bulk oxide glasses at room temperature, it gave a median 0.8 of the measured value, and 0.65 to 1.1 for eight in ten. About a quarter of those were measured as diffusivities, which we multiplied by our own heat capacities. For 19 oxide and nitride films the median was 0.8 too, but that range was 0.5 to 1.6, and it predicted the changes between one laboratory's films no better than assuming none. In–Zn and In–Ga–Zn oxides read 0.45 to 0.75, and no oxide of Hf or Zr could be checked. Other temperatures are nearly unchecked, and the cold values can be much lower still, as Si₃N₄'s was at 100 K.", "at_300_k_w_per_m_k": 0.754, "along_x_y_and_z_at_300_k_w_per_m_k": [0.742, 0.815, 0.704], "by_temperature_w_per_m_k": {"100 K": 0.449, "150 K": 0.576, "200 K": 0.659, "250 K": 0.715, "300 K": 0.754, "400 K": 0.8, "500 K": 0.825, "600 K": 0.839}}, "dielectric_response": {"method": "Perturbation theory in r²SCAN+rVV10 by our DFT code, on a shifted 2×2×2 mesh, with the ions' part from the harmonic modes at Γ. One soft mode can dominate that part in a cell.", "known_error": "These weren't themselves checked against measurements. In 356 oxide cells both constants were a median 2% above those of a method in VASP, whose static constant erred by about 25% against measured oxides. That one was 1.6 to 1.8 times too high for five of nine films with much La or Zr, and only 0.4 to 0.6 of the four highest measured constants, those of Nb₂O₅, SrTa₂O₆, LaLuO₃ and a bismuth borate.", "electronic_dielectric_constant": 4.31, "static_dielectric_constant": 15.7, "mean_born_charges_e": {"Ge": 3.5, "In": 3.29, "O": -2.08, "Zn": 2.11}}, "run_times": ["r²SCAN+rVV10 relaxation, perturbation theory with a field and Allen–Feldman sums in our DFT code (96 atoms): 661 s on 16 vCPUs (AMD EPYC)."]}